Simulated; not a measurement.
{"formula": "In2Pa2Se5", "space_group": "Cmce", "property": "orbital make-up of the electronic states", "method": {"name": "r²SCAN+rVV10, with Löwdin's projections of the states", "program": "our DFT code", "known_error": "In our tests on 61 crystals, our DFT code and VASP agreed within 0.05 eV on a centre and 1 point on a share nine times in ten, but another choice of orbitals often changes a share by 10 to 60% of itself, and typically moves a centre by 0.1 eV, or by 0.3 for an early metal's d and 0.7 for a metal's p."}, "notes": ["Our DFT code projects the states on free atoms' orbitals, made orthogonal by Löwdin's method, and our own script averages over energy, so counts and shares are approximate.", "A shell's centre is the mean energy of the middle 80% of its filled states, over all its element's atoms, and its marks are the means around their 10% and 90% points. Its count includes its share of the bonds, so a formally empty shell has one too.", "Energies are from the valence-band top, and states are counted down to −12 eV, or −17 for In 5s, In 5p, Pa 6d and Se 4p. A shell may have gaps between its marks, so its centre is a mean and needn't be a level. Weight in a distant band can pull a mark far out, and the centre too.", "In reality the 5f states of Pa are much changed by spin–orbit coupling and by correlation, which are left out, so their figures are only a rough guide.", "The shares of the highest filled and the lowest empty state are means over any states that are degenerate with them. Those within 0.3 eV can differ, since a flatter band nearby can outweigh that state.", "The rest of the states lies in shells that aren't named, such as most elements' outer s, or in no orbital, as between the atoms. Most metals' empty p shells aren't projected on, so their neighbours' counts and shares take in part of that weight.", "The d shell of Pa is wide enough to take in part of the neighbours' states, so its weight in the filled states can be too high.", "These states are calculated without spin–orbit coupling, which would split In 5p and Se 4p.", "The remaining notes are on the crystal's structure and ground state.", "Few compounds of Pa have been made, so a missing competing phase is likelier than usual.", "A partly filled 5f shell has several states in r²SCAN, and a calculation can end in one that is up to 0.1 eV per atom above the lowest, with another gap and another ranking of the magnetic orders.", "r²SCAN puts the filled 5f levels of protactinium too high and the empty ones too low, so the real gap may be much wider than r²SCAN's.", "The ground state's band edges weren't searched for again with spin–orbit coupling, so its gap with that may be too wide. The ground state's two gaps alone don't show whether spin–orbit coupling has inverted the bands.", "With spin–orbit coupling a gap in r²SCAN+rVV10 is usually too narrow, unless the bands are inverted, so it needn't be nearer the real one than the gap without.", "r²SCAN+rVV10 can choose the wrong magnetic order, or give one to a crystal that really has none."], "caution": "The crystal's structure or ground state is in some doubt; see the notes after the results.", "structure": {"cell": {"a": 15.834, "b": 7.898, "c": 7.883}, "sites": [["In", "8d", 0.2006, 0, 0], ["Pa", "8f", 0, 0.1588, 0.3502], ["Se", "4a", 0, 0, 0], ["Se", "16g", 0.1171, 0.1496, 0.6498]], "relaxed_in": "r²SCAN+rVV10", "starting_structure": "a calculated one from the Alexandria database"}, "values": {"filled_shells": {"In 5s": {"electrons_per_atom": 1.9, "centre_eV": -3.71, "lower_mark_eV": -6.2, "upper_mark_eV": -1.3}, "In 5p": {"electrons_per_atom": 1.0, "centre_eV": null, "lower_mark_eV": null, "upper_mark_eV": -2.2}, "Pa 6d": {"electrons_per_atom": 2.5, "centre_eV": null, "lower_mark_eV": null, "upper_mark_eV": -1.7}, "Pa 5f": {"electrons_per_atom": 1.8, "centre_eV": -1.46, "lower_mark_eV": -3.8, "upper_mark_eV": -0.1}, "Se 4p": {"electrons_per_atom": 4.3, "centre_eV": -3.41, "lower_mark_eV": -5.4, "upper_mark_eV": -1.7}}, "shares_within_0.3_eV_of_the_valence_band_top_percent": {"Pa 5f": 91, "Se 4p": 4, "Pa 6d": 2, "In 5p": 1, "the rest": 1}, "shares_within_0.3_eV_of_the_conduction_band_bottom_percent": {"Pa 5f": 81, "Pa 6d": 10, "Se 4p": 4, "In 5p": 2, "the rest": 2}, "shares_of_the_highest_filled_state_percent": {"Pa 5f": 87, "Se 4p": 7, "Pa 6d": 3, "In 5p": 1, "the rest": 1}, "shares_of_the_lowest_empty_state_percent": {"Pa 5f": 94, "Pa 6d": 4, "In 5p": 1, "Se 4p": 1, "the rest": 1}}, "ground_state": {"method": "r²SCAN+rVV10", "program": "our DFT code", "energy_above_hull_meV_per_atom": 69, "magnetic_order": "antiferromagnetic", "kind_of_order_is_decided_in_this_method": false}, "notes_on_the_results": {"notes": ["Part of In 5p lies far down, among the s bands, which pull its lower mark down to −13.4 eV, and can pull its centre too, which comes out at −5.06 eV, so neither is given as a value.", "Part of Pa 6d lies far down, among the s bands, which pull its lower mark down to −13.4 eV, and can pull its centre too, which comes out at −4.99 eV, so neither is given as a value.", "The remaining notes are on the crystal's structure and ground state.", "The ground state's moments on protactinium are the spins alone, without the orbital moments that spin–orbit coupling brings. The real moments on protactinium, and their order, may be quite different, or they may vanish.", "The magnetic order is undecided, since the lowest states are too close to rank with confidence."]}, "run_times": {"this_property": ["Our DFT code, r²SCAN+rVV10 single point with density of states (36 atoms, 48 k-points, 196-point k-mesh for the density of states, spin-polarised): 18 min on 32 vCPUs (Intel Xeon)."]}}